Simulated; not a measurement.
{"formula": "Fe3NiP8", "space_group": "P2/m", "property": "altermagnetism and spin splitting", "method": {"name": "r²SCAN", "program": "dft", "known_error": "Its classing of a given order agreed with a second analysis for all 137 antiferromagnets in our tests, so it is as sure as the calculated order and structure."}, "notes": ["The remaining notes are on the crystal's structure and ground state.", "r²SCAN puts the magnetic metals Cr, Fe and Co too low in energy beside many of their compounds, so one that has been made can seem unstable, most of all where that element is among its competing phases.", "r²SCAN can give a metal moments that are too large, or that the real one lacks, and can choose the wrong order."], "caution": "The crystal's structure or ground state is in some doubt; see the notes after the results.", "structure": {"cell": {"a": 4.891, "b": 2.81, "c": 11.228, "beta": 89.96}, "sites": [["Fe", "1a", 0, 0, 0], ["Fe", "2n", 0.5, 0.5, 0.7488], ["Ni", "1c", 0, 0, 0.5], ["P", "2m", 0.1743, 0, 0.6894], ["P", "2m", 0.1767, 0, 0.1842], ["P", "2n", 0.327, 0.5, 0.9346], ["P", "2n", 0.3323, 0.5, 0.4331]], "relaxed_in": "r²SCAN", "starting_structure": "a guess, made by putting other elements into another crystal's structure, and relaxing or resizing it with learned potentials"}, "values": {"is_altermagnet": false, "largest_spin_moment_within_a_sphere_μB": 0.6}, "ground_state": {"method": "r²SCAN", "program": "dft", "energy_above_hull_meV_per_atom": 16, "magnetic_order": "antiferromagnetic", "kind_of_order_is_decided_in_this_method": false}, "notes_on_the_results": {"notes": ["In the calculated order, spins are parallel out to 4.89 Å, and opposed in all of the Fe2–Fe2 pairs at 5.59 Å and in none at 5.62 Å. An element's sites are numbered as they come in the structure. The real crystal's pattern can be another.", "It isn't an altermagnet, since an inversion takes one spin's atoms to the other's, which makes the two spins' bands the same at every k-point. None of the orders that were searched is one.", "The remaining notes are on the crystal's structure and ground state.", "The magnetic order is undecided, since the lowest states are too close to rank with confidence."]}}